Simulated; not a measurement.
{"formula": "Tl2(HF2)F", "space_group": "Immm", "property": "effective masses", "method": {"name": "r²SCAN+rVV10 without spin–orbit coupling or phonons, as the bare bands' conductivity masses, averaged over each edge's carriers at 300 K", "program": "The DFT code and BoltzTraP2 26.3.1", "known_error": "Without spin–orbit coupling, masses in compounds of Tl, Pb, Bi, Po or At can be far off, and in our tests on two lead chalcogenides were about four times the measured ones or more."}, "notes": ["The layers lie in the ab plane.", "A carrier's mass is the harmonic mean over directions.", "The distance to the next band is the least at one k-point, among the states within 0.1 eV of the edge.", "Spin–orbit coupling on its heavy atoms can change the masses markedly.", "Values are capped at 50 mₑ. A heavier mass is only rough, and the interpolation's noise can make it far too light.", "Coordinates of k are in the reciprocal axes of the conventional cell.", "The remaining notes are on the crystal's structure and ground state.", "Without spin–orbit coupling, the gap in r²SCAN+rVV10 of a halide of Tl or Pb is typically about 10% too narrow.", "With spin–orbit coupling a gap in r²SCAN+rVV10 is usually too narrow, so it needn't be nearer the real one than the gap without."], "structure": {"cell": {"a": 4.251, "b": 7.337, "c": 13.845}, "sites": [["Tl", "4g", 0, 0.2345, 0], ["Tl", "4i", 0, 0, 0.2792], ["H", "4j", 0.5, 0, 0.1327], ["F", "4j", 0.5, 0, 0.3868], ["F", "8l", 0, 0.3447, 0.3662]], "relaxed_in": "r²SCAN+rVV10", "starting_structure": "a calculated one from the Alexandria database"}, "values": {"electron_mass_mₑ": 0.59, "electron_masses_by_direction_mₑ": {"along c": 0.53, "along b": 0.54, "along a": 0.73}, "electron_mass_within_layers_mₑ": 0.62, "electron_density_of_states_mass_mₑ": 0.87, "effective_density_of_conduction_states_at_300_K_per_cm3": 2e+19, "conduction_bottom_at": "near k = (0, 0, 0.18)", "distance_to_the_next_conduction_band_eV": 0.09, "hole_mass_mₑ": 1.7, "hole_masses_by_direction_mₑ": {"along b": 0.7, "along a": 3.0, "along c": "over 50"}, "hole_mass_within_layers_mₑ": 1.1, "hole_density_of_states_mass_mₑ": 4.1, "effective_density_of_valence_states_at_300_K_per_cm3": 2.1e+20, "valence_top_at": "zone-boundary point k = (0.5, 0, 0.5)", "distance_to_the_next_valence_band_eV": 0.77}, "ground_state": {"method": "r²SCAN+rVV10", "program": "dft", "energy_above_hull_meV_per_atom": 30, "magnetic_order": "none"}, "notes_on_the_results": {"notes": ["Holes, whose edge lies at the zone-boundary point k = (0.5, 0, 0.5): 0.70 mₑ along b, 2.97 along a and 670 along c, with a harmonic mean of 1.69. Within the layers the mass runs from 0.70 mₑ along b to 2.97 along a, with a harmonic mean of 1.13. Their density-of-states mass, with all bands and valleys, is 4.13 mₑ. At the edge's own wavevector, the next band lies 0.89 eV lower. Among the states within 0.1 eV of the edge, that vertical distance falls to about 0.77 eV.", "The remaining notes are on the crystal's structure and ground state.", "The crystal's relaxation began in space group C2/m with 12 atoms in the primitive cell, and ended within 0.03 Å of the higher symmetry of space group Immm."]}, "run_times": {"this_property": ["r²SCAN+rVV10 single point with band energies, 5 runs (12 atoms, 45 k-points): from 6 s (bands at 78 k-points) to 9 s (bands at 320 k-points) on 16 vCPUs (AMD EPYC), summing to 37 s.", "r²SCAN+rVV10 single point with band energies (12 atoms, 45 k-points, bands at 2 k-points): 6 s on 4 vCPUs (Intel Xeon).", "BoltzTraP2, band interpolation and Boltzmann transport (12 atoms, 3 bands, 576 irreducible k-points): 7 s on 4 vCPUs (AMD EPYC).", "Together these used 11 vCPU-minutes."]}}